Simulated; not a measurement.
{"formula": "MoTe2", "space_group": "P2_1/m", "property": "Seebeck coefficient against doping and temperature", "of": {"carriers": "electrons"}, "method": {"name": "Boltzmann equation at a constant relaxation time, on r²SCAN's bands with spin–orbit coupling and without rVV10", "program": "The DFT code and BoltzTraP2 26.3.1", "known_error": "In our tests on six undoped semimetals at 300 K, it had the wrong sign in four, and missed the measured coefficients by 9 to 177 μV/K. In later tests with the DFT code on ScAs and WSi₂, whose bands overlap by over 1 eV, it had the right signs, and missed their small coefficients by up to 7 μV/K. In our tests on 18 doped crystals with gaps under 1 eV in r²SCAN, it missed 76 measured coefficients by 24 μV/K in the median, and nine in ten by under 100. Our checks add no k-points between the lines that a note describes, so a value can occasionally be off by several times what they show, above all where many bands cross near an edge, as in a supercell."}, "notes": ["Each mass is that of one parabolic band with as many electrons and the same conductivity or Seebeck coefficient. Those are of the electrons alone, and count the undoped crystal's own among them.", "The values without an axis are for grains of all orientations side by side. In so low a symmetry the axes are the conductivity's principal ones, which are found anew at each doping and temperature.", "While one sign of carrier conducts, the coefficient depends on how the relaxation time changes with energy, and not on its length. The second set of values has scattering in proportion to the density of states, which in doped crystals missed measurements by more, nearly always falling short, and sometimes had the wrong sign. Among undoped semimetals it had the measured sign in CoSi, NbP, NbAs, TaAs and ScAs, but on r²SCAN's bands not in Fe₂VAl.", "Doping only moves the Fermi level in the static crystal's bands, which is crude at 10²¹ per cm³. Phonon drag and polarons are left out, and whether the crystal can be so doped or so heated isn't calculated."], "caution": "Some of these results are doubtful; see the notes after them.", "structure": {"cell": {"a": 6.321, "b": 3.493, "c": 14.178, "beta": 92.65}, "sites": [["Mo", "2e", 0.1791, 0.25, 0.4929], ["Mo", "2e", 0.6807, 0.25, 0.0074], ["Te", "2e", 0.0838, 0.25, 0.1022], ["Te", "2e", 0.4078, 0.25, 0.8549], ["Te", "2e", 0.5614, 0.25, 0.3976], ["Te", "2e", 0.9356, 0.25, 0.645]], "relaxed_in": "r²SCAN+rVV10", "starting_structure": "a calculated one from the Materials Project"}, "values": {"net_doping_per_cm3": [1e+18, 1e+19, 1e+20, 1e+21], "seebeck_coefficient_microvolt_per_K": {"300 K": [-16, -18, -33, -40], "600 K": [-12, -13, -26, -65], "900 K": [-4, -4, -13, -61]}, "seebeck_coefficient_with_scattering_by_density_of_states_microvolt_per_K": {"300 K": [-61, -62, -67, 4], "600 K": [-43, -43, -47, -15], "900 K": [-14, -15, -18, -19]}, "seebeck_coefficient_by_axis_microvolt_per_K": {"best conducting": {"300 K": [-43, -44, -54, -48], "600 K": [-55, -56, -66, -82], "900 K": [-52, -52, -60, -90]}, "second": {"300 K": [-9, -11, -32, -31], "600 K": [15, 13, -1, -47], "900 K": [34, 33, 24, -29]}, "third": {"300 K": [42, 41, 29, -16], "600 K": [58, 58, 51, -15], "900 K": [67, 67, 63, 13]}}, "conductivity_over_relaxation_time_1e18_per_ohm_m_s": {"300 K": [13, 13, 13, 34], "600 K": [19, 19, 19, 33], "900 K": [26, 26, 26, 34]}, "conductivity_over_relaxation_time_by_axis_1e18_per_ohm_m_s": {"best conducting": {"300 K": [18, 18, 19, 60], "600 K": [27, 27, 28, 59], "900 K": [38, 38, 39, 60]}, "second": {"300 K": [14, 14, 14, 36], "600 K": [22, 22, 22, 34], "900 K": [30, 30, 30, 34]}, "third": {"300 K": [6.5, 6.5, 6.1, 7.1], "600 K": [8.1, 8.1, 7.8, 7.3], "900 K": [9.7, 9.7, 9.4, 8.1]}}, "undoped_seebeck_coefficient_microvolt_per_K": {"300 K": -16, "600 K": -12, "900 K": -3}, "undoped_seebeck_coefficient_with_scattering_by_density_of_states_microvolt_per_K": {"300 K": -61, "600 K": -43, "900 K": -14}, "undoped_seebeck_coefficient_by_axis_microvolt_per_K": {"best conducting": {"300 K": -43, "600 K": -55, "900 K": -51}, "second": {"300 K": -9, "600 K": 15, "900 K": 34}, "third": {"300 K": 42, "600 K": 58, "900 K": 67}}, "undoped_conductivity_over_relaxation_time_1e18_per_ohm_m_s": {"300 K": 13, "600 K": 19, "900 K": 26}, "undoped_conductivity_over_relaxation_time_by_axis_1e18_per_ohm_m_s": {"best conducting": {"300 K": 17, "600 K": 27, "900 K": 38}, "second": {"300 K": 14, "600 K": 22, "900 K": 30}, "third": {"300 K": 6.5, "600 K": 8.1, "900 K": 9.7}}, "undoped_carriers_of_each_sign_per_cm3": {"300 K": 1.5e+20, "600 K": 2.8e+20, "900 K": 4.5e+20}, "fermi_level_above_the_conduction_band_bottom_eV": {"300 K": [0.05, 0.05, 0.06, 0.21], "600 K": [0.06, 0.06, 0.07, 0.19], "900 K": [0.06, 0.06, 0.07, 0.18]}, "conductivity_mass_in_electron_masses": {"300 K": [0.54, 0.54, 0.56, 0.82], "600 K": [0.69, 0.69, 0.7, 0.89], "900 K": [0.85, 0.86, 0.87, 1.0]}, "seebeck_mass_in_electron_masses": {"300 K": [1.4, 1.4, 1.4, 1.3], "600 K": [1.3, 1.3, 1.3, 1.3], "900 K": [1.3, 1.3, 1.3, 1.3]}, "highest_power_factor_over_relaxation_time_1e10_W_per_m_K2_s": {"300 K": 5.4, "600 K": 14, "900 K": 13}, "doping_at_that_power_factor_per_cm3": {"300 K": 1e+21, "600 K": 1e+21, "900 K": 1e+21}, "seebeck_coefficient_at_that_power_factor_microvolt_per_K": {"300 K": -40, "600 K": -65, "900 K": -61}, "overlap_of_these_bands_eV": 0.07}, "ground_state": {"method": "r²SCAN+rVV10", "program": "dft", "energy_above_hull_meV_per_atom": 15, "magnetic_order": "none"}, "notes_on_the_results": {"notes": ["The undoped crystal's own electrons and holes change the coefficient by 10 μV/K or more up to 10²⁰ per cm³ at 300 K, up to 10²¹ at 600 K and up to 10²¹ at 900 K, and the second set's often at heavier doping and lower temperature too. Those values hang on the overlap, and on giving electrons and holes the same relaxation time. r²SCAN can close a real gap.", "The bands have an overlap of 0.07 eV, against an overlap of 0.16 eV without spin–orbit coupling. A narrow gap or an overlap can change much with the method, and these results with it.", "The sums count the calculated bands' states within 1.2 eV of the band edges, with BoltzTraP2's limit on the Fermi function's argument (fd._FD_XMAX) set to 60. For the second set, our script finds the mean squared velocity at each energy in bins of 0.005 meV, on up to eight randomly shifted k-meshes.", "BoltzTraP2 interpolated the bands from 1,860 k-points that symmetry leaves distinct, and misses further points near the edges by about 1 meV. The crystal's lattice planes lie up to 14.2 Å apart, so each k-point near a band edge was put on a line of 16 across the zone, at right angles to those planes. As a check, the sums were repeated with lines of half as many, and with a Fourier series that is smoother from one line to the next, and on a coarser mesh of the interpolated bands, each time with other random shifts. That changes the given tables of Seebeck coefficients and conductivities by 2% or less, with a coefficient's size taken as at least 86 μV/K and at most 500.", "If the real crystal has a gap, even HSE06 may leave it too narrow or closed, since the structure was relaxed without one, which can move the bonds that set it.", "The undoped values hang on the overlap, and the coefficient above all on the assumption that electrons and holes have the same relaxation time.", "The highest power factor is sought among the dopings of 10¹⁷ to 10²¹ per cm³ that give the coefficient the carriers' own sign, and leave the Fermi level within 0.5 eV of the overlap. At 300, 600 and 900 K it is still rising at one of those limits. At 300, 600 and 900 K its coefficient is under 100 μV/K in size, so the carriers' own conduction of heat would leave a poor thermoelectric.", "The remaining notes are on the crystal's structure and ground state.", "The crystal lies 15 meV per atom above another structure of this formula, a measured one (COD 9009147) in space group P6_3/mmc."]}, "run_times": {"this_property": ["r²SCAN single point (12 atoms, 30 k-points): 11 s on 4 vCPUs (Intel Xeon Platinum 8488C).", "r²SCAN single point (12 atoms, 288 k-points): 11 s on 16 vCPUs (AMD EPYC).", "r²SCAN single point with band energies, 3 runs (12 atoms, 160 k-points): from 7 s (bands at 24 k-points) to 14 s (bands at 212 k-points) on 16 vCPUs (AMD EPYC), summing to 33 s.", "r²SCAN+SOC single point with band energies, 12 runs (12 atoms, 180 k-points): from 51 s (bands at 44 k-points) to 8.1 min (bands at 186 k-points) on 16 vCPUs, summing to 30 min.", "BoltzTraP2, band interpolation and Boltzmann transport, 4 runs (12 atoms, 12 bands): from 48 s (1,132 irreducible k-points) to 1.7 min (1,860 irreducible k-points) on 4 vCPUs (AMD EPYC), summing to 5.2 min.", "Together these used 8.5 vCPU-hours."]}}